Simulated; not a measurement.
{"formula": "LaVO4", "space_group": "P2_1/c", "property": "the optical frequencies, with the atoms that move in each", "method": {"name": "lattice dynamics at Γ, starting from the crystal as relaxed in BLYP", "program": "our DFT code", "run_in": "BLYP", "as_run": ["Our DFT code calculated the vibrations at Γ by perturbation theory in BLYP, for the relaxed crystal."], "in_general": "The harmonic frequencies at the zone centre of the primitive cell are calculated in the ground state's own method and magnetic order, for a metal or an insulator. They leave out the longitudinal shift, anharmonicity and the rest of the zone, so they can't show that a crystal is stable. Against 15 or more crystals' measurements, r²SCAN's and HSE06's highest frequency was typically 2 or 3% off, more if soft. Our DFT code gives the force constants, or VASP the forces on displaced atoms, from which our own scripts take them. The scripts impose the crystal's symmetry and the acoustic sum rule, and find the modes."}, "notes": ["Our DFT code calculated the vibrations at Γ by perturbation theory in BLYP, for the relaxed crystal."], "structure": {"cell": {"a": 6.864, "b": 7.424, "c": 8.568, "beta": 125.64}, "sites": [["La", "4e", 0.1836, 0.1522, 0.2788], ["V", "4e", 0.3117, 0.6611, 0.1996], ["O", "4e", 0.1172, 0.657, 0.6141], ["O", "4e", 0.1741, 0.0029, 0.7503], ["O", "4e", 0.3478, 0.5979, 0.0252], ["O", "4e", 0.3964, 0.2146, 0.1161]], "relaxed_in": "BLYP", "starting_structure": "a measured one from the Crystallography Open Database"}, "values": {"lowest_optical_vibration_at_Γ_in_cm⁻¹": 66, "highest_vibration_at_Γ_without_the_longitudinal_shift_in_cm⁻¹": 849}, "notes_on_the_results": {"notes": ["Optical vibrations at Γ in cm⁻¹, each with the element that has the largest share of its kinetic energy: 66 (81% La), 68 (76% La), 75 (80% La), 78 (60% La), 86 (82% La), 91 (82% La), 97 (92% La), 98 (71% La), 106 (61% La), 120 (42% La), 120 (75% O), 128 (43% La), 129 (48% O), 133 (43% O), 139 (49% O), 140 (52% O), 144 (78% O), 144 (82% O), 149 (45% O), 155 (41% O), 161 (72% O), 169 (59% O), 173 (78% O), 176 (54% O), 177 (84% O), 193 (78% O), 199 (87% O), 203 (60% O), 210 (92% O), 218 (86% O), 226 (81% O), 231 (96% O), 235 (95% O), 285 (94% O), 285 (86% O), 300 (85% O), 303 (95% O), 320 (88% O), 320 (93% O), 332 (87% O), 332 (94% O), 345 (95% O), 349 (94% O), 361 (96% O), 371 (85% O), 379 (89% O), 383 (89% O), 398 (80% O), 405 (89% O), 411 (76% O), 414 (91% O), 416 (78% O), 457 (80% O), 733 (64% O), 734 (66% O), 741 (63% O), 750 (65% O), 756 (64% O), 757 (68% O), 771 (69% O), 786 (71% O), 794 (68% O), 798 (77% O), 802 (69% O), 818 (98% O), 820 (86% O), 834 (97% O), 834 (86% O), 849 (79% O). In a polar crystal these are the transverse frequencies.", "Each element's frequency in cm⁻¹, if one of its atoms moved in every primitive cell, all in step, with the other atoms held, as a root mean square over sites and directions: La 114, V 491 and O 462. The root mean square of all the frequencies at Γ, with the three acoustic ones as zero, is 430 cm⁻¹."]}, "run_times": {"this_calculation": ["Our DFT code, BLYP DFPT Γ-point phonons with their ground state (24 atoms, 30 k-points): 50 s on 16 vCPUs (AMD EPYC)."]}}